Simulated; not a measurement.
{"formula": "Sc2Mn2Ge2C", "space_group": "C2/m", "property": "electric field gradients and quadrupole couplings", "method": {"name": "r²SCAN", "program": "dft", "known_error": "In our tests on 74 crystals, none a known magnet or with a U, 83 quadrupole couplings lay typically 10% from the measured ones, but small ones can be far off, and in four salts with nearly degenerate d orbitals Fe's Mössbauer splittings were mostly 1.6 to 3 times too large."}, "notes": ["The gradients are for atoms at rest. Vzz is the tensor's principal value of largest size. A coupling is the size of eQVzz/h, for the isotope's tabulated quadrupole moment Q (Stone, IAEA, INDC(NDS)-0833, 2021).", "The gradients are those of the magnetic state, whose order, uneven filling of the orbitals or slight distortion can give a site a gradient or an asymmetry that the structure's symmetry forbids. Where it makes a site's atoms differ, the largest is given. An NQR line leaves out the hyperfine field of that order, which would split it.", "The remaining notes are on the crystal's structure and ground state.", "r²SCAN can give a metal moments that are too large, or that the real one lacks, and can choose the wrong order."], "caution": "Some of these results are doubtful; see the notes after them.", "values": {"sites": {"Sc": {"Vzz_1e21_V_per_m2": 1.66, "asymmetry": 0.83, "Vzz_axis": "at 87° to its shortest bond (to C)", "isotope": "45Sc", "quadrupole_coupling_size_MHz": 8.83, "highest_NQR_line_MHz": 1.75}, "Mn": {"Vzz_1e21_V_per_m2": -5.0, "asymmetry": 0.15, "isotope": "55Mn", "quadrupole_coupling_size_MHz": 39.9, "highest_NQR_line_MHz": 11.9}, "Ge": {"Vzz_1e21_V_per_m2": 7.82, "asymmetry": 0.02, "isotope": "73Ge", "quadrupole_coupling_size_MHz": 37.0, "highest_NQR_line_MHz": 6.17}, "C": {"Vzz_1e21_V_per_m2": -2.05, "asymmetry": 0.04}}}, "structure": {"cell": {"a": 10.614, "b": 3.628, "c": 6.794, "beta": 125.15}, "sites": [["Sc", "4i", 0.439, 0, 0.7258], ["Mn", "4i", 0.1994, 0, 0.0785], ["Ge", "4i", 0.1431, 0, 0.6587], ["C", "2a", 0, 0, 0]], "relaxed_in": "r²SCAN", "starting_structure": "a calculated one from the Open Quantum Materials Database"}, "ground_state": {"method": "r²SCAN", "program": "dft", "energy_above_hull_meV_per_atom": 37, "magnetic_order": "antiferromagnetic"}, "notes_on_the_results": {"notes": ["At Mn, Ge and C, a coarser mesh of k-points may change the gradient by up to a quarter, or by 0.04 × 10²¹ V/m² where it is small.", "Where the asymmetry is near 1, Vzz's sign and axis say little.", "The remaining notes are on the crystal's structure and ground state.", "The crystal lies 37 meV per atom above another structure of this formula, one from Alexandria in space group I4/mmm."]}, "run_times": {"this_property": ["r²SCAN single point with electric field gradients, 2 runs (7 atoms, spin-polarised): 2.2 min (1,728 k-points) and 4.0 min (3,840 k-points) on 16 vCPUs (AMD EPYC)."]}}